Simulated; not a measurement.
{"title": "A matched pair for the selective deposition of Ru: Ru(tmm)(CO)₃, with iPrOH as the inhibitor, on Cu(111) and on SiOCH", "precursor": "Ru(tmm)(CO)₃ [tricarbonyl(trimethylenemethane)ruthenium]", "inhibitor": "iPrOH [isopropanol]", "co-reactant": "H₂ [hydrogen]", "series": ["Selective deposition: Ru(tmm)(CO)₃ [tricarbonyl(trimethylenemethane)ruthenium], after each inhibitor, on two surfaces. The first is bare Cu(111), and the second is methylated amorphous SiO₂ (a model of SiOCH), with 2.8 Si–CH₃ and 1.4 OH per nm²"], "method": "Plane-wave PAW DFT, on periodic slabs. Learned potentials quenched any glass and proposed the poses and paths, and r²SCAN+rVV10 refined the lowest, so it gives the structures, bond lengths and charges. The other functionals' energies are single points on those structures, with hybrids only where the slab has a gap. A lower pose or path may exist, and only a few sorts of first reaction were searched. On a layer those were up to three sorts at what is left of the surface, and one attack on the inhibitor.", "known_errors": "Such calculations failed our test of whether they predict a measured selectivity. A kinetic rule, which we fixed beforehand, turned their energies into a call of growth on one surface, on the other, or with no selectivity. It was right for 22 of 50 published cases (44%), where always saying “no selectivity” is right for 25. Of the 25 selective cases it got 6 and had 3 backwards, and it called 9 of the other 25 selective. Where all the functionals agreed it was right for 19 of 38. On 24 further cases it got 11, as does that same guess. This tests the slabs, the energies and that rule together, and says nothing of any one energy's accuracy. The simpler comparisons of rates that are given here weren't tested themselves, and neither they nor the methods' agreement should be read as a forecast of whether or where a film grows. Each surface is one small, ideal patch, which is taken to stay as it is. A rate is that of the most reactive site that was found, however scarce, so a face with few such sites can seem as reactive as one with many. Steps, grain boundaries, dirt, later reactions, the precursor's decomposition in the gas and the growth of nuclei are left out, so a ratio of first steps' rates isn't a film's selectivity. This method's transition states missed our check against measurements: r²SCAN+rVV10 put 18 of 19, mostly of small molecules on silicon and metals, lower against the gas than experiments do, and was off by 0.38 eV on average (76% of their mean size, or 3.7 decades in a rate at 250 °C), and rev-vdW-DF2 by 0.30 eV (59%). A second check judged r²SCAN+rVV10's mean errors by pass marks that we fixed beforehand. Its measurements are mostly of small molecules, and its desorptions mostly of weakly bound ones, near 200 K. The 55 free-energy barriers to desorption from metals were 22% off, mostly too high, which passes, but is no better than guessing one value for all (rev-vdW-DF2 was 30% off, mostly too low, and misses). Without Au and Ag r²SCAN+rVV10's error is 32%, which would miss. The 31 on bare oxides and graphite were 18% off, which passes (rev-vdW-DF2 was 29% off, and misses). The 20 prefactors of desorption were 1.5 decades off, mostly too high, which only just passes, but is no better than guessing one value for all. The 16 free-energy barriers to a first reaction on metals were 26% off, mostly too low, which misses (rev-vdW-DF2 was 26% off, mostly too low, and misses). The 14 free-energy barriers to a layer's decomposition on metals were 51% off, mostly too high, which misses, and is no better than guessing one value for all (rev-vdW-DF2 was 50% off, and misses). The worst was four times too high, in a perfect layer that left its fragments no free site, and 3 more layers gave no value. The 10 chances that a precursor reacts at a collision were 4.2 decades off, too high in 8, which misses, and is no better than guessing one value for all (rev-vdW-DF2 was 4.0 decades off, too high in 8, and misses). About half of those references are our estimates from the dose that saturates a face, whereas the calculation is for its best site. The 12 chances that H₂ or CH₄ reacts at a collision with a metal were 1.6 decades off, too high in 12, which passes (rev-vdW-DF2 was 1.0 decades off, too high in 10, and passes). The 43 full layers' densities were 27% off, which misses. On metals the outcome was right for 42 of 43 molecules that react on heating, and 18 of 27 that leave whole, which misses. Another 5 of its slowest cases hadn't ended. No rate was checked for a precursor of Mo, Ru or Hf, on a native oxide, or for any precursor on a layer. The SiOCH slab may not be in its lowest form. ", "definitions": "Energies are electronic ones, in eV, with no zero-point term. A binding energy, a top and a reaction energy count from the surface and the molecule apart, and are negative where they lie lower. A reaction's top is its highest saddle, or what stands in for one, and its products may lie higher still. Its barrier is that top above the whole molecule's bound state, as it's given. No barrier was searched between that state and the gas or a path's start, so the desorption barrier is taken as the binding's size. A reaction's values are those of the site where its path was followed, and its product may lie lower at another. A table of the fastest reaction's rates takes each method's own fastest at each temperature. But on a layer each reaction's way in from the gas was followed too, and gives the top where it's the harder step. A layer's loss counts from the intact layer, with any co-reactant apart. It's that of one of the better-held molecules, so a weaker one may go sooner, and the last ones later. A method that has no value for it is given r²SCAN+rVV10's in the fates. Those and the uptakes are a freshly dosed layer's, before any co-reactant. A star marks what is bound to the surface, and ·H a molecule or ligand that has taken up a hydrogen.", "rates": {"about": "Rates are by transition-state theory, from each named method's energies on r²SCAN+rVV10's structures, with a value for each temperature. The spread is the range of the methods' logarithms. rev-vdW-DF2 and optB88-vdW are close kin, so their agreement shows little. Gases are ideal, with their translation, rigid rotation, symmetry number and spin. Calculated vibrations are r²SCAN+rVV10's harmonic ones, of the whole molecule and of the surface's light atoms that it engages. A small imaginary one counts as real, and any under 50 cm⁻¹ is raised to that. Estimated vibrations come from a rule of ours, which turns a gas's rigid motions into soft vibrations and is fitted to calculated ones, so their prefactors are only typical ones. On 919 calculated states, most of them outside that fit, it misses the free energy's thermal part by 12% on average (about 13-fold in a rate at 280 °C), and by far more with bulky ligands, so it's shifted to match a like calculated state where there is one. For a bulky precursor that is bonded or reacting on an insulator's layer, that shift instead comes from fits of ours to how tightly its structure is held, made on about 4,000 calculated states. With each face left out in turn, they miss those states' thermal part by 5% on average (about threefold in a rate at 250 °C). They're less sure in the most crowded states, and at a top that is no saddle. On a conductor's layer the same fits are used, and are less sure, since they were made on insulators. They're corrected there by half of their mean miss on the clean face, for that precursor or else for others. Every site is taken to cover 0.2 nm², to match the calculated one, to ignore its neighbours and to trap each molecule that strikes it while it's empty. Desorption follows from that by detailed balance. “At once” marks a constant over kT/h, about 10¹³ s⁻¹, where this theory fails and no spread is given. A reaction's rate is how fast an unreacted site is converted for good, if that were its only reaction. A product can fall back until its by-product leaves, or until a further step uses it up, which is assumed to take a second. Only the time that a site spends unreacted is counted, unless a reaction's note says otherwise, so a rate can exceed that step's. A layer's group that leaves as a molecule counts as lost only once it's in the gas. An H atom that splits off an arriving molecule on a metal is assumed not to return. The rate includes the wait for a molecule, so it can't exceed the collisions, and methods that all reach that limit may still differ on the barrier. Tunnelling, other conformers and a weakly bound molecule's free gliding are left out, so the spread isn't the whole error. These are single steps on an ideal face, and not rates of growth.", "celsius": [150, 250, 350], "pressures_Pa": {"precursor": 10, "inhibitor": 100, "co-reactant": 100}}, "surfaces": {"Cu(111)": {"is": "bare Cu(111)", "work_function_eV": {"r²SCAN+rVV10": 4.93}}, "SiOCH": {"is": "methylated amorphous SiO₂ (a model of SiOCH), with 2.8 Si–CH₃ and 1.4 OH per nm²", "note": "This is one patch of 1.5 nm² of one glass, whose sites differ from each other and from other patches'. It has strained small rings, and hollows about 5 Å deep. Its methyls are all on top, where a real low-k film also has them inside, and often pores.", "slab's_band_edges_from_the_vacuum_eV": {"r²SCAN+rVV10": {"highest_filled": -7.73, "lowest_empty": -1.43}, "HSE06-D3(BJ)": {"highest_filled": -8.57, "lowest_empty": -1.24}}}}, "precursor_on_the_clean_surfaces": {"Cu(111)": {"cell": "0.88 nm², 64 atoms before the gas, 4×4 k-points and 540 eV", "doubts": ["Some of these results are doubtful; see the notes after them."], "whole_molecule": {"held_by": "3 bonds between its C and the face's Cu and 3 bonds between its Ru and the face's Cu", "shortest_distances_Å": {"its C to the face's Cu": 1.97, "its Ru to the face's Cu": 2.8}, "its_most_stretched_bond": "Ru–C, by 7%", "bader_charge_of_the_bound_molecule_e": -0.49, "binding_energy_eV": {"r²SCAN+rVV10": -0.74, "rev-vdW-DF2": -0.19, "optB88-vdW": -0.2, "spread": "0.55 eV (74%)"}, "vibrations": "calculated", "desorption": {"log10_prefactor_per_second_at_250_C": 18.4, "log10_rate_constant_per_second": {"r²SCAN+rVV10": [10.4, 11.9, 12.9], "rev-vdW-DF2": ["at once", "at once", "at once"], "optB88-vdW": ["at once", "at once", "at once"]}}}, "fastest_reaction_by_r²SCAN+rVV10_at_250_C": {"equation": "Ru(tmm)(CO)₃ → Ru(tmm)(CO)₂* + CO*", "doubts": ["Its top is the highest structure on the lowest way through all that DFT's search calculated, and may be no true saddle.", "Some of these results are doubtful; see the notes after them."], "sort": "scission of its Ru–CO bond", "lengths_at_its_top_Å": {"Ru–C, parting": 2.1}, "bader_charge_of_the_gas's_atoms_at_its_end_e": -0.65, "reaction_energy_eV": {"r²SCAN+rVV10": -1.67, "rev-vdW-DF2": -1.08, "optB88-vdW": -1.12, "spread": "0.59 eV (35%)"}, "vibrations": "calculated", "log10_prefactor_per_second_at_250_C": 13.4, "notes_on_the_results": {"doubts": ["An approximate top stands in for its transition state, so its rate is rough. By r²SCAN+rVV10 at 250 °C its product mostly falls back, so its rate rests on the assumed further step, and would be higher if that is quicker, as when its parts move apart on the metal or one of them desorbs."]}}, "other_reactions": [{"equation": "Ru(tmm)(CO)₃ → Ru(CO)₃* + tmm*", "doubts": ["Some of these results are doubtful; see the notes after them."], "r²SCAN+rVV10": {"reaction_energy_eV": -1.66}, "notes_on_the_results": {"doubts": ["At 250 °C its product mostly falls back.", "One of its bonds parts where no saddle was located, so its saddle is that of another stage.", "Its saddle is very loose, or another motion's.", "On its path the molecule comes near its periodic image, so the values include that contact."]}}, {"equation": "Ru(tmm)(CO)₃ → C₇H₅O₃Ru* + H*, by C–H scission", "r²SCAN+rVV10": {"reaction_energy_eV": -0.54}}], "notes_on_the_results": {"doubts": ["The lowest pose, at -1.38 eV in r²SCAN+rVV10, has one of the molecule's own bonds open. It isn't taken as the bound molecule, as a reaction's path opens such a bond on its way. That can be easy, and a molecule that settles in that pose is held more firmly, and may face higher barriers, than is given."]}}, "SiOCH": {"cell": "1.45 nm², 109 atoms before the gas, 1×1 k-points and 540 eV", "whole_molecule": {"held_by": "1 hydrogen bond between its O and the face's H", "shortest_distances_Å": {"its O to the face's H": 2.1}, "bader_charge_of_the_bound_molecule_e": 0.0, "binding_energy_eV": {"r²SCAN+rVV10": -0.62, "rev-vdW-DF2": -0.55, "optB88-vdW": -0.78, "HSE06-D3(BJ)": -0.7, "ωB97M-V": -0.64, "spread": "0.23 eV (37%)"}, "vibrations": "calculated", "desorption": {"log10_prefactor_per_second_at_250_C": 17.4, "log10_rate_constant_per_second": {"r²SCAN+rVV10": [11.4, 12.6, "at once"], "rev-vdW-DF2": [12.3, "at once", "at once"], "optB88-vdW": [9.5, 11.0, 12.0], "HSE06-D3(BJ)": [10.5, 11.8, 12.7], "ωB97M-V": [11.2, 12.4, "at once"], "spread": [2.8, null, null]}}}, "fastest_reaction_by_r²SCAN+rVV10_at_250_C": {"equation": "O–H* + Ru(tmm)(CO)₃ → O–Ru(CO)₃(tmm·H)*", "doubts": ["Some of these results are doubtful; see the notes after them."], "sort": "addition of the face's O–H to its tmm ligand and its Ru", "lengths_at_its_top_Å": {"O–H, parting": 0.99, "H–C, forming": 1.87, "Ru–O, forming": 2.7}, "bader_charge_of_the_gas's_atoms_at_its_end_e": 0.73, "reaction_energy_eV": {"r²SCAN+rVV10": -0.94, "rev-vdW-DF2": -0.77, "optB88-vdW": -1.09, "HSE06-D3(BJ)": -0.95, "ωB97M-V": -1.05, "spread": "0.32 eV (34%)"}, "vibrations": "calculated", "log10_prefactor_per_second_at_250_C": 13.0, "notes_on_the_results": {"doubts": ["By r²SCAN+rVV10 at 250 °C its product mostly falls back, so its rate rests on the assumed further step, and would be higher if that is quicker.", "Its saddle is very loose, or another motion's.", "Its reaction energy is that of a lower form of the product, to which no way was calculated."]}}, "other_reactions": [{"equation": "Ru(tmm)(CO)₃ → Ru(tmm)(CO)₂* + CO", "r²SCAN+rVV10": {"reaction_energy_with_the_by_product_in_the_gas_eV": 1.17}}]}}, "inhibitor_on_the_clean_surfaces": {"Cu(111)": {"cell": "0.88 nm², 64 atoms before the gas, 4×4 k-points and 540 eV", "whole_molecule": {"held_by": "1 bond between its O and the face's Cu", "shortest_distances_Å": {"its O to the face's Cu": 2.18}, "bader_charge_of_the_bound_molecule_e": 0.0, "binding_energy_eV": {"r²SCAN+rVV10": -0.71, "rev-vdW-DF2": -0.52, "optB88-vdW": -0.6, "spread": "0.19 eV (27%)"}, "vibrations": "calculated", "desorption": {"log10_prefactor_per_second_at_250_C": 16.2, "log10_rate_constant_per_second": {"r²SCAN+rVV10": [8.8, 10.2, 11.2], "rev-vdW-DF2": [11.1, 12.1, 12.7], "optB88-vdW": [10.1, 11.3, 12.1], "spread": [2.3, 1.9, 1.5]}}}, "fastest_reaction_by_r²SCAN+rVV10_at_250_C": {"equation": "iPrOH → OiPr* + H*, by O–H scission", "doubts": ["Some of these results are doubtful; see the notes after them."], "sort": "scission of its O–H bond", "lengths_at_its_top_Å": {"O–H, parting": 1.37}, "bader_charge_of_the_gas's_atoms_at_its_end_e": -0.89, "vibrations": "calculated", "log10_prefactor_per_second_at_250_C": 12.8, "notes_on_the_results": {"doubts": ["By r²SCAN+rVV10 at 250 °C its H could return within a second, so its rate holds only if that H is carried off.", "Its reaction energy is that of a lower form of the product, to which no way was calculated."]}}, "other_reactions": [{"equation": "iPrOH → C₃H₇O* + H*, by C–H scission", "doubts": ["Some of these results are doubtful; see the notes after them."], "notes_on_the_results": {"doubts": ["Its reaction energy is that of a lower form of the product, to which no way was calculated."]}}]}, "SiOCH": {"cell": "1.45 nm², 109 atoms before the gas, 1×1 k-points and 540 eV", "whole_molecule": {"held_by": "1 hydrogen bond between its O and the face's H and 1 hydrogen bond between its H and the face's O", "shortest_distances_Å": {"its O to the face's H": 1.7, "its H to the face's O": 2.22}, "bader_charge_of_the_bound_molecule_e": 0.03, "binding_energy_eV": {"r²SCAN+rVV10": -0.84, "rev-vdW-DF2": -0.79, "optB88-vdW": -0.96, "HSE06-D3(BJ)": -0.85, "ωB97M-V": -0.86, "spread": "0.17 eV (20%)"}, "vibrations": "calculated", "desorption": {"log10_prefactor_per_second_at_250_C": 17.0, "log10_rate_constant_per_second": {"r²SCAN+rVV10": [8.3, 10.0, 11.1], "rev-vdW-DF2": [8.9, 10.5, 11.5], "optB88-vdW": [6.9, 8.8, 10.1], "HSE06-D3(BJ)": [8.2, 9.9, 11.0], "ωB97M-V": [8.1, 9.9, 11.0], "spread": [2.0, 1.7, 1.4]}}}, "fastest_reaction_by_r²SCAN+rVV10_at_250_C": {"equation": "OH* + iPrOH → OiPr* + H₂O", "sort": "condensation of its O–H with the face's O–H group", "lengths_at_its_top_Å": {"O–H, parting": 1.13, "Si–O, parting": 1.87, "H–O, forming": 1.31, "Si–O, forming": 1.79}, "reaction_energy_with_the_by_product_in_the_gas_eV": {"r²SCAN+rVV10": -0.27, "rev-vdW-DF2": -0.27, "optB88-vdW": -0.39, "HSE06-D3(BJ)": -0.32, "ωB97M-V": -0.33, "spread": "0.12 eV (44%)"}, "desorption_barrier_of_the_by_product_eV": {"r²SCAN+rVV10": 0.29, "rev-vdW-DF2": 0.24, "optB88-vdW": 0.3, "HSE06-D3(BJ)": 0.25, "ωB97M-V": 0.27, "spread": "0.06 eV (21%)"}, "vibrations": "calculated", "log10_prefactor_per_second_at_250_C": 11.5}, "other_reactions": [{"equation": "iPrOH → OiPr* + H*, by O–H scission, opening one of the face's Si–O bonds", "notes_on_the_results": {"doubts": ["At 250 °C its product mostly falls back."]}}]}}, "inhibitor_layers": {"Cu(111)": {"form": "a layer of C₃H₇O from iPrOH, held by O–Cu bonds (iPrOH → C₃H₇O* + ½ H₂)", "molecules_in_the_cell": 5, "molecules_per_nm2": 3.4, "height_Å": 4.3, "bonds_to_the_face": {"O–Cu": {"for_each_molecule": 3.0, "mean_Å": 2.02}}, "share_of_the_face_hidden_from_above": 0.8, "widest_opening_from_above_Å": 2.2, "widest_opening_with_one_missing_Å": 3.7, "energy_of_adding_the_first_eV": {"r²SCAN+rVV10": -0.74, "rev-vdW-DF2": -0.42, "optB88-vdW": -0.52, "spread": "0.32 eV (43%)"}, "loss_by_heat": {"equation": "C₃H₇O* → C₃H₆O + H*", "reaction_energy_with_the_by_product_in_the_gas_eV": {"r²SCAN+rVV10": 1.11, "rev-vdW-DF2": 0.87, "optB88-vdW": 1.04, "spread": "0.24 eV (22%)"}, "vibrations": "calculated", "log10_rate_per_molecule_per_second": {"r²SCAN+rVV10": [1.7, 4.0, 5.6], "rev-vdW-DF2": [2.4, 4.5, 6.0], "optB88-vdW": [1.7, 4.0, 5.6], "spread": [0.7, 0.5, 0.4]}}, "loss_by_H₂": {"equation": "C₃H₇O* + H₂ → iPrOH + H*", "reaction_energy_with_the_by_product_in_the_gas_eV": {"r²SCAN+rVV10": 0.31, "rev-vdW-DF2": 0.18, "optB88-vdW": 0.39, "spread": "0.21 eV (68%)"}, "vibrations": "calculated", "log10_rate_per_molecule_per_second": {"r²SCAN+rVV10": [-1.9, -0.8, -0.1], "rev-vdW-DF2": [-2.2, -1.0, -0.3], "optB88-vdW": [-2.8, -1.5, -0.7], "spread": [0.9, 0.7, 0.6]}}}, "SiOCH": {"form": "a layer of C₃H₇O from iPrOH, held by O–Si bonds, in place of some of the face's OH (iPrOH + OH* → C₃H₇O* + H₂O)", "doubts": ["Some of these results are doubtful; see the notes after them."], "molecules_in_the_cell": 1, "molecules_per_nm2": 0.7, "height_Å": 2.1, "bonds_to_the_face": {"O–Si": {"for_each_molecule": 1.0, "mean_Å": 1.61}}, "share_of_the_face_hidden_from_above": 0.17, "widest_opening_from_above_Å": 10.9, "face's_protons_left_in_the_cell": {"O–H": 1}, "energy_of_adding_the_first_eV": {"r²SCAN+rVV10": -0.27, "rev-vdW-DF2": -0.27, "optB88-vdW": -0.39, "HSE06-D3(BJ)": -0.32, "ωB97M-V": -0.33, "spread": "0.12 eV (44%)"}, "notes_on_the_results": {"doubts": ["By r²SCAN+rVV10 this form wouldn't be taken up in 100 s at 100 Pa and then stay for a second, between 100 and 300 °C, so the layer may not form.", "The layer that we call full hides 17% of the face, not counting the face's own groups, and has an opening 10.9 Å wide. Molecules in another form might fill that."]}}}, "precursor_on_a_full_layer": {"Cu(111)": {"note": "These take the layer as given, though r²SCAN+rVV10 doesn't show it to stay at 150 or 250 or 350 °C.", "cell": "1.48 nm², with 163 atoms in the slab and its layer, 2×2 k-points and a cutoff of 540 eV", "not_searched": ["No attack on the inhibitor was searched, since none of the usual sorts suits it and this precursor.", "The clean face's reaction Ru(tmm)(CO)₃ → C₇H₅O₃Ru* + H*, by C–H scission wasn't searched here.", "The products of scission of its Ru–tmm bond didn't keep their bonds as DFT relaxed them."], "whole_molecule": {"held_by": "no bond or hydrogen bond, going by distances", "shortest_distances_Å": {"its O to the face's Cu": 3.18}, "height_of_its_Ru_above_the_undisturbed_layer's_highest_heavy_atom_Å": 2.8, "bader_charge_of_the_bound_molecule_e": -0.03, "binding_energy_eV": {"r²SCAN+rVV10": -0.5, "rev-vdW-DF2": -0.42, "optB88-vdW": -0.67, "spread": "0.25 eV (50%)"}, "vibrations": "estimated", "desorption": {"log10_rate_constant_per_second": {"r²SCAN+rVV10": ["at once", "at once", "at once"], "rev-vdW-DF2": ["at once", "at once", "at once"], "optB88-vdW": [10.9, 12.2, 13.1]}}}, "fastest_reaction_by_r²SCAN+rVV10_at_250_C": {"equation": "Ru(tmm)(CO)₃ → Ru(tmm)(CO)₂* + CO*", "doubts": ["Some of these results are doubtful; see the notes after them."], "sort": "scission of its Ru–CO bond", "lengths_at_its_top_Å": {"Ru–C, parting": 2.36}, "reaction_energy_eV": {"r²SCAN+rVV10": 0.28, "rev-vdW-DF2": 0.88, "optB88-vdW": 0.72, "spread": "0.60 eV (214%)"}, "vibrations": "estimated", "log10_prefactor_per_second_at_250_C": 11.0, "notes_on_the_results": {"doubts": ["By r²SCAN+rVV10 at 250 °C its product mostly falls back, so its rate rests on the assumed further step, and would be higher if that is quicker.", "Its saddle wasn't followed down to the reactants and the products.", "The search moved inhibitors by up to 2.5 Å across the face, and the energies include that. No barrier to those moves was calculated, so the layer may block more than this shows."]}}}, "SiOCH": "It wasn't calculated, since this layer isn't shown to stay at any of these temperatures, by any of the methods."}, "precursor_on_a_layer_with_one_molecule_missing": {"Cu(111)": {"note": "These take the layer as given, though r²SCAN+rVV10 doesn't show it to stay at 150 or 250 or 350 °C.", "cell": "1.48 nm², with 152 atoms in the slab and its layer, 2×2 k-points and a cutoff of 540 eV", "doubts": ["Some of these results are doubtful; see the notes after them."], "not_searched": ["No attack on the inhibitor was searched, since none of the usual sorts suits it and this precursor.", "The clean face's reaction Ru(tmm)(CO)₃ → C₇H₅O₃Ru* + H*, by C–H scission wasn't searched here."], "whole_molecule": {"held_by": "bonding of its C to the face's Cu and bonding of its Ru to the face's Cu", "shortest_distances_Å": {"its C to the face's Cu": 1.96}, "height_of_its_Ru_above_the_undisturbed_layer's_highest_heavy_atom_Å": -0.7, "bader_charge_of_the_bound_molecule_e": -0.75, "binding_energy_eV": {"r²SCAN+rVV10": -0.36, "rev-vdW-DF2": 0.17, "optB88-vdW": 0.03, "spread": "0.53 eV (147%)"}, "vibrations": "estimated", "desorption": {"log10_rate_constant_per_second": {"r²SCAN+rVV10": ["at once", "at once", "at once"], "rev-vdW-DF2": ["at once", "at once", "at once"], "optB88-vdW": ["at once", "at once", "at once"]}}}, "notes_on_the_results": {"doubts": ["The whole precursor also has a lower state between the inhibitors. In r²SCAN+rVV10 it lies at -0.65 eV from the gas, and a held structure on that way in at -0.03. The rates don't wait in it, and so may be too high where it's cool.", "The search moved inhibitors by up to 1.5 Å across the face, and the energies include that. No barrier to those moves was calculated, so the layer may block more than this shows."]}}, "SiOCH": "It wasn't calculated, since this layer isn't shown to stay at any of these temperatures, by any of the methods."}, "comparison": {"about": "These are calculated steps on ideal slabs, and no forecast of whether or where a film grows, even where the methods agree. A rule that we built on such steps called 22 of 50 published cases of selective deposition rightly (44%), where always saying “no selectivity” gets 25. What follows comes from the same states as the rates above. The precursor's uptake is how often an empty site gains it for at least a second. Where the bound molecule stays that long, every collision is assumed to count, less any that a calculated saddle before that state turns back. Otherwise it's the collisions times the chance of its likeliest reaction that leaves its central atom there. It has a range where a product can fall back or carry that atom off, or where the whole molecule, if it ignored its neighbours, would fill most sites but leaves within a second, as the further step that uses that state up takes a second or no time. Where r²SCAN+rVV10 has a by-product leave within that second, its calculated exit is the further step, and gives no range. By our own criterion the inhibitor stays where a lone molecule takes the layer's form within 100 s at 100 Pa, and then can't return to the gas within a second. A form that loses an H to a metal, or an acidic one to a bare metallic nitride's N or a metal's adsorbed O (whose hop to the metal is assumed), stays instead unless it's over 0.2 eV uphill in free energy, with that H adsorbed or gone as H₂ at 0.1 Pa, and always where we lack the H's energy. The layer is then taken to be complete, unless heat removes one of its molecules, or takes one over the top of a scission on a metal (other than a β hydrogen's), within a second, which may only thin it, and the precursor then has no rate. Nor has it where a form that wouldn't last crosses such a top, or loses one of two fragments other than H, sooner than it returns to the gas. Otherwise, where no form stays the surface is taken to be clean, though a few molecules may still break there, and where only another form does, whose layer wasn't calculated, the precursor has no rate. A layer is full by our own cut-off on what a further molecule gains, and a missing molecule's site is as it was before the inhibitor came. Further bonds, cross-links and reactions of a molecule's leftover ligands are left out, and only a few sorts of loss were searched. A form that has given off a by-product is assumed not to return, though on a hydroxylated oxide it might, by taking a neighbouring OH's proton.", "the_inhibitor's_fate": {"Cu(111)": {"r²SCAN+rVV10": ["thins or decomposes", "thins or decomposes", "thins or decomposes"], "rev-vdW-DF2": ["reacts too slowly to stay", "reacts too slowly to stay", "doesn't stay"], "optB88-vdW": ["reacts too slowly to stay", "reacts too slowly to stay", "thins or decomposes"]}, "SiOCH": {"r²SCAN+rVV10": ["reacts too slowly to stay", "reacts too slowly to stay", "reacts too slowly to stay"], "rev-vdW-DF2": ["reacts too slowly to stay", "reacts too slowly to stay", "reacts too slowly to stay"], "optB88-vdW": ["reacts too slowly to stay", "reacts too slowly to stay", "reacts too slowly to stay"], "HSE06-D3(BJ)": ["reacts too slowly to stay", "reacts too slowly to stay", "reacts too slowly to stay"], "ωB97M-V": ["reacts too slowly to stay", "reacts too slowly to stay", "reacts too slowly to stay"]}}, "log10_of_the_precursor's_uptake_on_Cu(111)_over_that_on_SiOCH": {"without the inhibitor": {"r²SCAN+rVV10": [10.9, "8.8 to 10.2", "5.8 to 11.0"], "rev-vdW-DF2": [6.0, "2.7 to 7.3", "0.8 to 8.3"], "optB88-vdW": ["3.1 to 5.0", "0.7 to 5.3", "-1.4 to 6.6"], "spread": [7.8, 8.1, 7.2]}}, "at_250_C": {"the inhibitor": "By r²SCAN+rVV10, on Cu(111) the inhibitor thins or decomposes, and on SiOCH it reacts too slowly to stay. On Cu(111) the layer's form lasts only if the H that it loses is carried off. On Cu(111) heat removes a better-held molecule of the layer in about 10^-4 s (C₃H₇O* → C₃H₆O + H*, +1.1 eV). What that leaves can differ from the calculated gap. On Cu(111) H₂ removes a better-held molecule of the layer in about 10^1 s (C₃H₇O* + H₂ → iPrOH + H*, +0.3 eV). What that leaves can differ from the calculated gap. By rev-vdW-DF2 and optB88-vdW, on Cu(111) it reacts too slowly to stay.", "without the inhibitor": "By r²SCAN+rVV10, on Cu(111) the precursor is taken up by reacting (Ru(tmm)(CO)₃ → Ru(tmm)(CO)₂* + CO*), at very roughly 10^3 s⁻¹, or at about 10^4 s⁻¹ if the product of another path (Ru(tmm)(CO)₃ → Ru(CO)₃* + tmm*), which can fall back, is used up at once. On Cu(111) the top is approximate, so the rate is rough. On SiOCH the precursor is taken up by reacting (O–H* + Ru(tmm)(CO)₃ → O–Ru(CO)₃(tmm·H)*), at about 10^-6 s⁻¹. On SiOCH that reaction may have an easier way than the one that is given, so the rate may be too low. Its calculated uptake is at least tenfold faster on Cu(111) by r²SCAN+rVV10 and rev-vdW-DF2, but left undecided between the two by optB88-vdW."}}, "run_times": {"about": "Measured hours of all the calculations that this pair draws on, most of which other records share. A card is a GPU.", "programs": ["dft", "dft", "PET-MAD-S 1.6.0", "dft-python", "simple-dftd3 1.7"], "r²SCAN+rVV10": {"core_hours": 2462.82, "card_hours": 0.31}, "rev-vdW-DF2": {"core_hours": 274.13}, "optB88-vdW": {"core_hours": 261.27}, "HSE06-D3(BJ)": {"core_hours": 5.73, "card_hours": 0.09}, "ωB97M-V": {"core_hours": 13.65, "card_hours": 0.17}, "searches, and other runs": {"core_hours": 818.74, "card_hours": 0.22}}}